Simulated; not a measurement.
{"formula": "Y4Hf3O12", "space_group": "P-1", "property": "point defect", "of": {"defect": "Al on Hf's site", "site": ["Hf", "2i", 0.4911, 0.9929, 0.7467]}, "method": {"name": "HSE06 supercell at one k-point, with the atoms held where r²SCAN left them after a search in PBEsol, and corrected for its size", "program": "VASP 6.6.1, with our DFT code for the band gap and the permittivities, and pydefect 0.10.1 for the correction"}, "notes": ["VASP then ran HSE06 on four of the defect's structures and on the perfect cell, with the atoms held. Those are the states that were stable in r²SCAN or might become so, and the hybrid hasn't tested any other charge. The valence-band top is the perfect cell's highest level, moved by r²SCAN's step from its k-point to the true top, and the gap of 6.1 eV is HSE06's by our DFT code. These values leave out spin–orbit coupling, which hardly changes the ground state's gap.", "Each charge's spin was chosen at a k-point that splits degenerate levels, and in PBEsol unless another came close there, so a higher one may be the true one. Only the nearest neighbours are listed, so longer bonds may be left out.", "The remaining notes are on the crystal's structure and ground state.", "The gap in r²SCAN is typically 20 to 30% too narrow, by our tests."], "caution": "Some of these results are doubtful; see the notes after them.", "values": {"host_band_gap_eV": 6.12, "stable_charges": null, "transition_levels": [{"charges": "+1/0", "above_valence_band_eV": null, "below_conduction_band_eV": null}, {"charges": "0/-1", "above_valence_band_eV": 1.28, "below_conduction_band_eV": 4.84}]}, "structure": {"cell": {"a": 6.336, "b": 6.432, "c": 12.714, "alpha": 99.26, "beta": 99.21, "gamma": 99.31}, "sites": [["Y", "2i", 0.1139, 0.1332, 0.4016], ["Y", "2i", 0.1909, 0.3888, 0.6822], ["Y", "2i", 0.2045, 0.3902, 0.1815], ["Y", "2i", 0.358, 0.6951, 0.9483], ["Hf", "2i", 0.1073, 0.1426, 0.9055], ["Hf", "2i", 0.3525, 0.6708, 0.4476], ["Hf", "2i", 0.4911, 0.9929, 0.7467], ["O", "2i", 0.0647, 0.8337, 0.9622], ["O", "2i", 0.0698, 0.4129, 0.8426], ["O", "2i", 0.0916, 0.8182, 0.4615], ["O", "2i", 0.0952, 0.4338, 0.343], ["O", "2i", 0.1796, 0.0545, 0.7165], ["O", "2i", 0.1851, 0.0328, 0.2039], ["O", "2i", 0.3132, 0.402, 0.028], ["O", "2i", 0.3287, 0.423, 0.534], ["O", "2i", 0.4223, 0.076, 0.9046], ["O", "2i", 0.4263, 0.7005, 0.2944], ["O", "2i", 0.4273, 0.6835, 0.7783], ["O", "2i", 0.476, 0.1161, 0.4106]], "relaxed_in": "r²SCAN", "starting_structure": "a guess, made by putting other elements into another crystal's structure, and relaxing or resizing it with learned potentials"}, "ground_state": {"method": "r²SCAN", "program": "our DFT code", "energy_above_hull_meV_per_atom": 10, "magnetic_order": "none"}, "notes_on_the_results": {"notes": ["Charges from +3 to −1 were calculated, in a supercell of 114 atoms whose images lie 9.7 Å apart. There, at one mean-value k-point, away from Γ, VASP relaxed 21 defect structures with PBEsol, and then, with r²SCAN, the best at each charge that the defect held. A relaxation stops, often at its first step in the second functional, once it is predicted to gain under 4 meV more in the first or 8 meV in the second, and that gain is counted. One that runs out of steps may have up to 50 meV left. The size correction (after Kumagai and Oba) uses a static permittivity of 17 to 21 by axis. Of three sites it is on the one that is lowest at a charge of −1, by 0.28 and 0.57 eV in PBEsol. Its other charges were started only there, and on another site its levels may differ.", "The study in r²SCAN has these doubts. At a charge of +2 the last hole lies on the host, is repelled by the defect, and is bound by less than the valence-band top moves from r²SCAN to HSE06, so that charge isn't counted. At a charge of +1, but for the move of the valence-band top to HSE06's, holes are bound hardly more deeply than in the perfect crystal, if at all, and may lie on the host. So that charge isn't counted. Whether a charge more positive than 0 is stable isn't known, since that turns on an energy that this method can't give. The hybrid ran only on its structures, so a level beside a charge of +1 isn't settled here either.", "A charge of +2 isn't counted, since in r²SCAN the last carrier at +2 lies on the host, and is repelled by the defect.", "As the Fermi level rises through the gap, the defect's charge seems to go from +2 to +1, then 0, then −1. (+2/+1) isn't settled, and came out 0.62 eV above the valence-band top and 5.49 eV below the conduction-band bottom. (+1/0) isn't settled, and came out 0.83 eV above the valence-band top and 5.29 eV below the conduction-band bottom. (0/−1) lies 1.28 eV above the valence-band top and 4.84 eV below the conduction-band bottom.", "Counting from the valence-band top, the study from r²SCAN's energies, in the same gap, has (+2/+1) at 0.42 eV; (+1/0) at 0.94 eV; (0/−1) at 1.34 eV. Not all of that study's levels are settled.", "At a charge of −1, it has 6 O at 1.94 to 2.08 Å, where Hf had 6 O at 2.06 to 2.13 Å. At a charge of 0, with one unpaired electron and 88% of the atoms' spin on two O, it has 6 O at 1.89 to 2.10 Å, where Hf had 6 O at 2.06 to 2.13 Å. At a charge of +1, with two unpaired electrons and 77% of the atoms' spin on three O, it has 6 O at 1.90 to 2.06 Å, where Hf had 6 O at 2.06 to 2.13 Å. At a charge of +2, with one unpaired electron and 70% of the atoms' spin on two O, it has 6 O at 1.77 to 2.08 Å, where Hf had 6 O at 2.06 to 2.13 Å, and lies 0.4 Å off the site, and one O atom has moved 0.8 Å off its site, and two O have formed a bond of 1.45 Å.", "At a charge of +2, HSE06 leaves a force of 2.2 eV/Å, net of any in the perfect cell, on an atom, so that state might gain up to some tenths of an eV by relaxing.", "HSE06 often makes so wide a gap too narrow, by a few tenths of an eV or, in the widest, by over 2 eV, so levels may lie further from one edge or both than is given, and one just inside the true gap may be missed.", "The remaining notes are on the crystal's structure and ground state.", "The crystal lies 10 meV per atom above another structure of this formula, one from our own calculations in space group P-1 too but with its atoms arranged differently."], "on_the_method": {"known_error": "Only two deep acceptors' levels were checked, which were 0.06 and 0.13 eV deeper than measured."}}, "run_times": {"this_property": ["Our DFT code, r²SCAN single point (38 atoms, 24 k-points): 10 s on 16 vCPUs (AMD EPYC).", "Our DFT code, HSE06 single point with band energies (38 atoms, 12 k-points, bands at 6 k-points): 7.8 min on 16 vCPUs (AMD EPYC).", "Our DFT code, r²SCAN single point with band energies (38 atoms, 50 k-points, bands at 4 k-points): 20 s on 16 vCPUs (Intel Xeon).", "Our DFT code, r²SCAN DFPT Γ-point phonons, permittivity and Born charges with their ground state (38 atoms, 24 k-points, further k-points of its own for the field's response): 3.6 min on 16 vCPUs (AMD EPYC).", "pydefect, finite-size charge corrections, 25 runs: 2 to 3 s each on 4 vCPUs (AMD EPYC), summing to 61 s.", "Its runs, timed or not, include those on the perfect crystal, and the semilocal search for the defect's structures."]}}